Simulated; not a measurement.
{"formula": "Mn2SiO4", "space_group": "Pnma", "property": "sound speeds, the Debye temperature, and rough estimates of the thermal conductivity", "method": {"name": "Christoffel's equation for sound, starting from the crystal as relaxed in vdW-DF3-opt2", "program": "VASP 6.6.1", "run_in": "vdW-DF3-opt2", "by_quantity": ["Debye temperature, longitudinal speed of sound, transverse speed of sound: vdW-DF3-opt2, from the elastic constants"], "in_general": "The elastic constants, from strained cells in the ground state's own method, give the speeds and the Debye temperature. Cahill's model gives the conductivity of a glass, and Slack's formula a rough one for the crystal, with no scattering calculated and the anharmonicity guessed from Poisson's ratio. In our test on 51 measured crystals, with r²SCAN's elastic constants, Slack's was typically off by a factor of 2.6, either way. The ground state's own program gives the stresses. Our own scripts fit the elastic constants to them, and apply the published formulas."}, "values": {"longitudinal_sound_speed_of_a_polycrystal_in_km/s": 6.59, "shear_sound_speed_of_a_polycrystal_in_km/s": 3.24, "Debye_mean_of_the_sound_speeds_in_km/s": 3.61, "highest_sound_speed_in_any_direction_in_km/s": 7.56, "lowest_sound_speed_in_any_direction_in_km/s": 2.74, "acoustic_impedance_of_a_polycrystal_in_MRayl": 27.5, "Debye_temperature_from_the_elastic_constants_in_K": 477, "least_lattice_thermal_conductivity_at_300_K_by_Cahill's_model_in_W/(m_K)": 1.18, "lattice_thermal_conductivity_at_300_K_by_Slack's_formula_in_W/(m_K)": 1.8}, "structure": {"cell": {"a": 10.488, "b": 6.243, "c": 4.903}, "sites": [["Mn", "4a", 0, 0, 0], ["Mn", "4c", 0.2169, 0.25, 0.4818], ["Si", "4c", 0.4025, 0.25, 0.9267], ["O", "4c", 0.0487, 0.25, 0.712], ["O", "4c", 0.4057, 0.25, 0.2595], ["O", "8d", 0.1651, 0.5386, 0.2838]], "relaxed_in": "vdW-DF3-opt2", "starting_structure": "a measured one from the Crystallography Open Database"}, "notes_on_the_results": {"notes": ["Sound, from the elastic constants by VASP's vdW-DF3-opt2: in a polycrystal 6.59 km/s lengthwise and 3.24 in shear, from a bulk modulus of 123 GPa, a shear modulus of 43.9 GPa and a density of 4.18 g/cm³. Its acoustic impedance is 27.5 MRayl.", "The three waves' speeds in km/s are 6.01, 3.30 and 2.74 along a; 6.98, 3.13 and 2.74 along b; 7.56, 3.30 and 3.13 along c. Over all directions they range from 2.74 to 7.56.", "Debye temperature: 477 K, from a mean speed of 3.61 km/s, which is over the single crystal's directions and weights the slowest waves most.", "Cahill's model gives 1.18 W/(m K) at 300 K for the conductivity that its lattice would have as a glass, which is roughly the least that it could have.", "Slack's formula gives 1.8 W/(m K) at 300 K, for 28 atoms in the primitive cell and a Grüneisen parameter of 2.06, which is only guessed from Poisson's ratio, 0.34. No scattering of phonons was calculated."]}, "run_times": {"this_calculation": ["The learned potential PET-OMat, finite-difference Hessian to precondition DFT's relaxation, 7 runs (28 atoms): 10 to 13 s each on 4 vCPUs (Intel Xeon), summing to 81 s.", "VASP, vdW-DF3-opt2 relaxation in a fixed cell for the elastic constants, 7 runs (28 atoms, 60 k-points, spin-polarised): from 11 min (2 steps) to 23 min (4 steps) on 32 vCPUs, summing to 2.0 h.", "Together these used 64 vCPU-hours."]}}